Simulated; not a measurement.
{"formula": "Nb2O3", "space_group": "R-3", "property": "surface energy and band edges", "of": {"face": "(0 1 -1 2)", "termination": "NbO (out of NbO2), with O (out of NbO2) at 0.62 Å and NbO at 1.10 Å beneath it as cut"}, "method": {"name": "r²SCAN on a slab, with HSE06 for the band edges that are marked so", "program": "dft", "known_error": "In our tests on ten faces, ionisation energies were on average 0.4 eV off in HSE06 and 0.8 in r²SCAN, and up to 1.1 and 1.7 too low (MgO), and seven faces' affinities 0.3 and 0.4 eV off on average, and up to 0.9 and 1.2; the surface energy is untested."}, "notes": ["The band edges are the crystal's own, and leave out the face's states in the gap.", "The cut isn't flat, but goes round some atoms.", "The cut breaks 14.8 Nb–O (1.91 to 2.28 Å) bonds per nm², for the two new faces together.", "The slab is bare and stoichiometric. A learned potential (PET-OMat) chose its cut and starting positions, from which r²SCAN relaxed it, with its middle held. A reconstruction may have been missed."], "caution": "The crystal's structure or ground state is in some doubt; see the notes after the results.", "values": {"surface_energy_J_per_m2": 1.31, "ionisation_energy_eV": 3.36, "electron_affinity_eV": 3.11, "ionisation_energy_hse06_eV": 3.38, "electron_affinity_hse06_eV": 2.89, "gap_at_face_eV": 0.1, "empty_surface_states_below_conduction_bottom_eV": 0.16, "tensile_surface_stress_averaged_over_directions_N_per_m": 0.2, "outer_atoms_move_out_from_slab_middle_A": {"Nb": -0.64, "O": -0.04}}, "structure": {"cell": {"a": 8.07, "c": 14.524}, "sites": [["Nb", "6c", 0, 0, 0.2218], ["Nb", "18f", 0.0204, 0.2087, 0.4225], ["O", "18f", 0.0228, 0.202, 0.6757], ["O", "18f", 0.0814, 0.2402, 0.1636]], "relaxed_in": "r²SCAN", "starting_structure": "a guess, made by putting other elements into another crystal's structure, and relaxing or resizing it with learned potentials", "slab": {"atoms": 80, "thickness_A": 20.1, "surface_cell": {"a": 6.72, "b": 8.07, "gamma": 90.0}}}, "ground_state": {"method": "r²SCAN", "program": "dft", "energy_above_hull_meV_per_atom": 0, "magnetic_order": "none"}, "notes_on_the_results": {"notes": ["The remaining notes are on the crystal's structure and ground state.", "In r²SCAN, a gap as narrow as this crystal's is often half the real one, or less."]}, "run_times": {"this_property": ["The learned potential PET-OMat, first guess at the structure, which DFT may not use (20 atoms): 9 s on 4 vCPUs (AMD EPYC).", "The learned potential PET-OMat, screening and relaxations of candidate slabs, 4 runs: from 2.0 min (at most 128 atoms, 1 face) to 5.7 min (at most 128 atoms, 14 faces) on 16 vCPUs (AMD EPYC), summing to 15 min.", "r²SCAN relaxation in a fixed cell, 7 runs (cell with vacuum): from 51 s (60 atoms, 12 k-points, 8 steps) to 8.3 min (160 atoms, 12 k-points, 8 steps) on 16 vCPUs (Intel Xeon), summing to 25 min.", "r²SCAN single point, 12 runs: from 13 s (20 atoms, 150 k-points) to 6.9 min (160 atoms, 27 k-points, cell with vacuum) on 16 vCPUs (Intel Xeon), summing to 18 min.", "r²SCAN single point (20 atoms, 140 k-points): 42 s on 4 vCPUs (Intel Xeon).", "r²SCAN single point with band energies, 3 runs (cell with vacuum): from 1.8 min (80 atoms, 20 k-points, bands at 20 k-points) to 13 min (160 atoms, 27 k-points, bands at 11 k-points) on 16 vCPUs (Intel Xeon), summing to 16 min.", "r²SCAN single point with band energies, 2 runs (20 atoms, bands at 1 k-point): 16 s (4×4×4 k-mesh) and 17 s (81 k-points) on 4 vCPUs (Intel Xeon).", "HSE06 single point with band energies, 2 runs (20 atoms, 4×4×4 k-mesh): 47 s (bands at 3 k-points) and 53 s (bands at 14 k-points) on 16 vCPUs (AMD EPYC).", "HSE06 single point, 4 runs: from 31 s (20 atoms, 4×4×4 k-mesh) to 21 min (100 atoms, 6 k-points, cell with vacuum) on 16 vCPUs, summing to 26 min.", "Together these used 27 vCPU-hours.", "These runs were for 3 cuts of its faces together."]}}